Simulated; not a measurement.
{"material": "amorphous LaAlO₃", "defect": "Hf in place of La", "method": "These results are calculated by density functional theory, in the hybrid HSE06 unless a key names another functional. The film is modelled by 6 periodic cells, with no surface, which were chosen from 8 for a low energy and a wide gap. First the learned potential PET-MAD-S 1.6 quenched them from the melt at about 60 K/ps, with springs to keep hot anions from pairing. r²SCAN then aged each by keeping whichever of over 100 local disturbances lowered it, and r²SCAN+rVV10 relaxed it to zero stress. Plain r²SCAN then relaxed its atoms once more. Each site is a random La atom of a cell. The film only relaxes about the defect, and isn't melted or annealed with it, so an impurity that was there during growth may be bonded otherwise. Our plane-wave PAW DFT code relaxed each charge at fixed volume and spin, first in r²SCAN (500 eV) from distorted starts and from the neighbouring charges' structures, and then in HSE06 (450 eV) from the best of those, at the k-point (¼, ¼, ¼), with Γ too for the band edges. Spin–orbit coupling and zero-point motion are left out. Charged cells have Kumagai and Oba's correction, and vertical levels that of Gake et al., both in our own code, with the film's dielectric constants from perturbation theory in r²SCAN, at Γ in one to three of its cells.", "known_error": "In our tests, mostly on vacancies, H and main-group guests in oxides and nitrides, a site's thermodynamic level in HSE06 moved by 0.05 eV in VASP at the same structures (root mean square), by 0.2 in a cell four times as large, and by 0.2 with 60% more starts, which moved a mean of six sites by 0.1. Most hardly moved, and a few by 1 eV or more. Those starts moved HSE06's vertical levels by 0.4 eV, and formation energies in both HSE06 and r²SCAN by 0.2, apart from two sites in Si₃N₄. Where we compared them, HSE06's gaps of such cells lay from about 1.5 eV under measured ones (SiO₂ and AlN) to about 1 over (Nb₂O₅), so whether a level near an edge is in a real film's gap isn't settled.", "check_against_measurements": "In HSE06, eleven vertical levels in amorphous oxides were 0.9 eV from measured absorption, photoemission and detrapping energies (root mean square), which misses our bar of 0.6, though an absorption also has the attraction that these leave out. The error in a change was 1.2 eV, against 2.1 for predicting none. HSE06's thermodynamic levels in two silicate glasses failed against redox potentials in melts: under 80% of pairs were in order, and changes were worse than predicting none. A melt compensates each charge and these cells don't, and the errors follow the defect's charge, by about 1 eV for each unit.", "definitions": "A level is the Fermi level at which two relaxed charges are equal in energy, whatever barrier lies between them. A vertical level keeps the atoms of its first charge, and has no attraction between electron and hole. Each method's edges are its own highest filled and lowest empty levels of the same cell with nothing added. They can be tail states, and they and the film's own traps can lie on the miscoordinated atoms that a fast quench leaves. U is the level at which a charge gains an electron less that at which it loses one. It is given only at sites where every carrier is on or beside the defect, and the spin on the Hf changes in both steps with no bond between anions made or broken, so its mean needn't be the difference of the mean levels. A carrier counts as spread if under about half of it lies in a sphere of 15 atoms' volume. So small a cell can't hold a shallow, hydrogen-like state. A state with no unpaired electron is spin-restricted. Each method has its own state of each charge, which is the lowest that it found, except that one with a spread carrier has to be 0.7 eV lower to count, and one with a carrier trapped elsewhere 0.5 eV. Charges that weren't tried can be lower, as the film itself can trap further carriers. A bond is any contact within 0.45 Å of the covalent radii's sum that no third atom bridges at over 80°. Formation energies have the Fermi level at the method's own valence edge, and exchange atoms with hcp Hf and double hcp La. They leave out what the glass itself gained, where undoing the defect shows a gain. If the Hf held all the change, its formal valence would be the charge plus 3. An atom's spin or share is that in its Voronoi cell.", "charges_tried": ["+1", "0", "−1"], "site": "1 of 6", "place_angstrom": [2.09, 5.69, 7.29], "bonds_of_the_La_that_was_there_in_r2scan": "O at 2.27, O at 2.37, O at 2.42, O at 2.46, O at 2.48, O at 2.52 Å", "the_host_cells_atoms_by_number_of_bonds_in_r2scan": {"Al": {"4": 18, "5": 3}, "La": {"6": 6, "7": 9, "8": 5, "9": 1}, "O": {"3": 19, "4": 42, "5": 2}}, "structure_before_relaxing_made_from_the_r2scan_host": {"lattice_angstrom": [[11.308, -0.097, 0.206], [-0.097, 11.416, 0.007], [0.204, 0.007, 11.607]], "positions_angstrom": {"Al1": [1.47, 2.74, 6.25], "Al2": [2.61, 8.55, 4.9], "Al3": [5.11, 5.37, 9.05], "Al4": [10.72, 0.56, 5.37], "Al5": [3.9, 3.0, 1.41], "Al6": [9.84, 9.94, 7.42], "Al7": [2.59, 4.5, 3.79], "Al8": [10.85, 7.65, 5.43], "Al9": [9.4, 4.23, 0.49], "Al10": [3.88, 0.74, 11.05], "Al11": [4.68, 2.21, 4.29], "Al12": [1.26, 10.45, 0.66], "Al13": [3.54, 9.13, 10.35], "Al14": [1.08, 6.88, 10.67], "Al15": [7.06, 7.38, 7.76], "Al16": [10.46, 9.15, 10.4], "Al17": [0.74, 9.8, 3.15], "Al18": [0.61, 4.41, 1.35], "Al19": [4.67, 7.02, 3.39], "Al20": [3.34, 0.16, 5.91], "Al21": [7.64, 9.97, 2.11], "La22": [6.93, 4.98, 2.39], "La23": [7.05, 3.17, 10.75], "La24": [7.0, 4.27, 6.32], "La25": [4.63, 10.68, 2.52], "La26": [1.61, 1.46, 2.86], "La27": [3.55, 5.96, 0.56], "La28": [10.14, 7.19, 1.77], "La29": [7.06, 10.79, 10.01], "La30": [7.03, 7.64, 11.42], "La31": [4.37, 8.85, 7.37], "La32": [9.77, 5.81, 8.59], "La33": [1.37, 3.31, 9.9], "La34": [1.24, 11.2, 8.58], "La35": [10.24, 0.76, 11.65], "La36": [6.98, 11.3, 6.13], "La37": [7.73, 7.98, 4.71], "La38": [4.73, 2.14, 8.08], "La39": [10.33, 4.53, 4.85], "La40": [9.42, 1.89, 8.11], "La41": [8.16, 1.67, 3.16], "O42": [8.83, -0.09, 1.9], "O43": [5.46, 1.11, 10.31], "O44": [1.05, 4.07, 3.05], "O45": [3.28, 5.95, 3.18], "O46": [8.37, 1.33, 10.23], "O47": [6.22, 4.05, 8.69], "O48": [2.42, 3.74, 0.78], "O49": [3.03, 7.37, 6.08], "O50": [0.83, 0.72, 0.96], "O51": [9.27, 3.98, 6.99], "O52": [4.03, 8.61, 3.82], "O53": [9.3, 4.18, 10.26], "O54": [8.14, 8.28, 2.21], "O55": [8.94, 9.78, 10.97], "O56": [5.25, 9.03, 9.96], "O57": [11.01, 3.25, 0.4], "O58": [10.76, 9.21, 8.68], "O59": [0.01, 11.2, 3.86], "O60": [0.2, 9.25, 1.59], "O61": [5.29, 3.91, 0.98], "O62": [2.28, 4.11, 5.46], "O63": [8.03, 6.43, 6.65], "O64": [5.95, 1.5, 3.35], "O65": [5.06, 2.96, 5.77], "O66": [0.86, 5.82, 9.3], "O67": [6.89, 10.2, 3.76], "O68": [5.47, 5.98, 10.64], "O69": [3.55, 4.52, 8.88], "O70": [0.3, 2.2, 5.05], "O71": [9.04, 0.99, 5.26], "O72": [10.21, 4.85, 2.09], "O73": [9.87, 6.86, 4.19], "O74": [2.8, 9.53, 8.83], "O75": [7.05, 1.78, 7.45], "O76": [2.47, 1.4, 6.81], "O77": [3.68, 3.2, 3.19], "O78": [5.31, 6.98, 1.72], "O79": [2.21, 10.49, 2.44], "O80": [11.23, 1.38, 9.61], "O81": [0.78, 3.56, 7.61], "O82": [0.45, 10.33, 10.75], "O83": [5.43, 6.63, 7.86], "O84": [3.59, 0.8, 4.32], "O85": [8.13, 3.95, 4.2], "O86": [8.21, 5.77, 0.66], "O87": [6.28, 10.05, 0.96], "O88": [6.06, 6.34, 4.24], "O89": [0.99, 5.96, 0.57], "O90": [4.71, 11.34, 6.86], "O91": [3.79, 1.29, 1.13], "O92": [8.23, 3.04, 1.16], "O93": [2.86, 1.42, 9.79], "O94": [11.26, 6.31, 6.47], "O95": [3.17, 10.48, 11.45], "O96": [10.81, 7.54, 10.97], "O97": [0.94, 8.45, 4.29], "O98": [9.76, 8.92, 5.99], "O99": [7.98, 7.35, 9.24], "O100": [2.65, 7.69, 10.85], "O101": [6.69, 8.86, 6.8], "O102": [10.95, -0.05, 6.99], "O103": [2.56, 10.01, 5.87], "O104": [8.41, 10.8, 7.94], "Hf105": [2.09, 5.69, 7.29]}}, "gap_in_hse06_ev": 5.22, "gap_in_r2scan_ev": 4.06, "levels": [{"charges": "+1/0", "above_valence_edge_in_hse06_ev": 4.45, "below_conduction_edge_in_hse06_ev": 0.76, "above_valence_edge_in_r2scan_ev": 3.63, "notes_on_hse06": ["Here a carrier lies mainly on the film's atoms beyond the defect's first neighbours at charge 0, in a trap that the film has anyway or that the defect made."]}, {"charges": "0/−1", "above_valence_edge_in_hse06_ev": 5.12, "below_conduction_edge_in_hse06_ev": 0.1, "above_valence_edge_in_r2scan_ev": 4.22, "notes_on_hse06": ["Here a carrier lies mainly on the film's atoms beyond the defect's first neighbours at charge 0 and −1, in a trap that the film has anyway or that the defect made."]}], "states_in_hse06": [{"charge": "+1", "unpaired_electrons": 0, "lowest_of_the_charges_tried_at_fermi_levels": "below 4.45 eV", "formation_energy_in_r2scan_ev": -2.68, "correction_included_in_hse06_ev": 0.11, "bonds_of_the_added_Hf": "O at 2.04, O at 2.06, O at 2.06, O at 2.15, O at 2.19, O at 2.20 Å", "unpaired_electrons_tried_in_either_method": [0], "starts": {"HSE06": 1, "r²SCAN": 7}, "largest_force_ev_per_angstrom": 0.009, "relaxed_positions_of_atoms_that_moved_over_0.15_angstrom": {"Al2": [2.58, 8.41, 5.06], "Al3": [4.99, 5.45, 8.93], "Al14": [1.11, 6.94, 10.52], "O47": [6.0, 4.01, 8.68], "O49": [2.78, 7.2, 6.33], "O52": [4.03, 8.5, 4.03], "O62": [2.24, 4.27, 5.52], "O66": [0.92, 6.07, 8.99], "O68": [5.33, 5.97, 10.56], "O69": [3.36, 4.91, 8.49], "O74": [2.87, 9.66, 8.84], "O81": [0.9, 3.73, 7.59], "O89": [1.01, 5.82, 0.29], "Hf105": [1.88, 5.61, 7.23]}}, {"charge": "0", "unpaired_electrons": 1, "carriers": "some trapped elsewhere in the film", "lowest_of_the_charges_tried_at_fermi_levels": "above 4.45 eV and below 5.12 eV", "formation_energy_in_r2scan_ev": 0.95, "bonds_of_the_added_Hf": "O at 2.04, O at 2.06, O at 2.08, O at 2.14, O at 2.15, O at 2.21 Å", "atoms_with_most_spin": [{"atom": "La41", "spin": 0.21, "from_the_added_atom_angstrom": 7.7, "bonds": "O at 2.27, O at 2.29, O at 2.39, O at 2.50, O at 2.52, O at 3.11 Å"}, {"atom": "La26", "spin": 0.17, "from_the_added_atom_angstrom": 6.0, "bonds": "O at 2.18, O at 2.43, O at 2.59, O at 2.59, O at 2.67, O at 2.73, O at 2.75, O at 2.88 Å"}, {"atom": "La39", "spin": 0.13, "from_the_added_atom_angstrom": 4.2, "bonds": "O at 2.33, O at 2.50, O at 2.53, O at 2.62, O at 2.70, O at 2.72, O at 2.81 Å"}], "other_minima": [{"uncorrected_energy_over_this_in_hse06_ev": 0.67, "unpaired_electrons": 1, "carriers": "on or beside the defect"}], "unpaired_electrons_tried_in_either_method": [1], "starts": {"HSE06": 4, "r²SCAN": 8}, "largest_force_ev_per_angstrom": 0.015, "relaxed_positions_of_atoms_that_moved_over_0.15_angstrom": {"Al2": [2.59, 8.41, 5.05], "Al3": [4.99, 5.44, 8.92], "Al14": [1.13, 6.94, 10.53], "La35": [10.29, 0.99, 11.74], "La39": [10.3, 4.38, 4.65], "O42": [8.74, -0.1, 1.76], "O47": [5.99, 4.01, 8.68], "O49": [2.8, 7.2, 6.32], "O52": [4.04, 8.52, 4.03], "O55": [8.78, 9.5, 10.99], "O62": [2.27, 4.27, 5.54], "O66": [0.93, 6.07, 9.01], "O68": [5.32, 5.97, 10.55], "O69": [3.35, 4.89, 8.51], "O81": [0.91, 3.75, 7.61], "O82": [0.31, 10.4, 10.82], "O89": [1.04, 5.88, 0.34], "O94": [11.38, 6.22, 6.48], "Hf105": [1.87, 5.62, 7.23]}}, {"charge": "−1", "unpaired_electrons": 2, "carriers": "some trapped elsewhere in the film", "lowest_of_the_charges_tried_at_fermi_levels": "above 5.12 eV", "formation_energy_in_r2scan_ev": 5.17, "correction_included_in_hse06_ev": 0.09, "bonds_of_the_added_Hf": "O at 2.03, O at 2.05, O at 2.06, O at 2.15, O at 2.18, O at 2.19 Å", "atoms_with_most_spin": [{"atom": "La41", "spin": 0.21, "from_the_added_atom_angstrom": 7.7, "bonds": "O at 2.26, O at 2.29, O at 2.39, O at 2.49, O at 2.51, O at 3.17 Å"}, {"atom": "La26", "spin": 0.18, "from_the_added_atom_angstrom": 6.0, "bonds": "O at 2.18, O at 2.45, O at 2.58, O at 2.62, O at 2.67, O at 2.70, O at 2.77, O at 2.94, O at 2.98 Å"}, {"atom": "La33", "spin": 0.12, "from_the_added_atom_angstrom": 3.6, "bonds": "O at 2.36, O at 2.38, O at 2.41, O at 2.41, O at 2.79, O at 2.94, O at 2.94, O at 3.15 Å"}, {"atom": "La39", "spin": 0.12, "from_the_added_atom_angstrom": 4.1, "bonds": "O at 2.34, O at 2.48, O at 2.50, O at 2.57, O at 2.72, O at 2.75, O at 2.77 Å"}], "other_minima": [{"uncorrected_energy_over_this_in_hse06_ev": 0.07, "unpaired_electrons": 2}, {"uncorrected_energy_over_this_in_hse06_ev": 0.67, "unpaired_electrons": 0, "carriers": "on or beside the defect"}], "unpaired_electrons_tried_in_either_method": [0, 2], "starts": {"HSE06": 3, "r²SCAN": 14}, "largest_force_ev_per_angstrom": 0.021, "relaxed_positions_of_atoms_that_moved_over_0.15_angstrom": {"Al2": [2.6, 8.42, 5.04], "Al3": [5.03, 5.43, 8.92], "Al14": [1.17, 6.91, 10.52], "La33": [1.52, 3.35, 9.94], "La35": [10.3, 0.98, 11.72], "La39": [10.31, 4.4, 4.68], "O42": [8.75, -0.08, 1.77], "O44": [1.03, 4.23, 3.08], "O48": [2.33, 3.62, 0.92], "O49": [2.8, 7.22, 6.3], "O52": [4.02, 8.52, 3.98], "O55": [8.83, 9.53, 11.0], "O62": [2.27, 4.27, 5.53], "O66": [0.95, 6.08, 8.99], "O69": [3.42, 4.96, 8.37], "O72": [10.24, 4.93, 1.96], "O81": [0.95, 3.74, 7.63], "O89": [1.08, 5.8, 0.29], "Hf105": [1.89, 5.62, 7.21]}}]}